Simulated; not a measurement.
{"formula": "Ti6O11(OH)2", "space_group": "C2/m", "property": "lattice thermal conductivity", "of": {"temperature_K": 300}, "method": {"name": "the phonons' Boltzmann equation with three-phonon, four-phonon and isotope scattering, and wave-like tunnelling between branches, on forces from r²SCAN", "program": "The DFT code, and phono3py 4.13, with our own scripts for the force constants, the four-phonon rates and the isotopes' scattering", "known_error": "In our test of r²SCAN near 300 K on 44 crystals that are bonded in three dimensions, it lay typically 13% above single crystals' measured values and 50% above polycrystals', and one in ten was off by a factor of 2. None of those was a metal or a magnet, or held hydrogen. Our first tests had four-phonon rates from the quartic constants alone. With this record's method, on r²SCAN's or r²SCAN+rVV10's forces from the DFT code, 68 crystals' conductivities near 300 K lay a median of 12% above their measured values, and missed them by a factor of 1.3 on average. Most of those have no molecular ion."}, "notes": ["The crystal is taken as perfectly ordered, and any mixing of its elements on one kind of site, as in a solid solution, would usually lower the conductivity, and greatly if their masses differ widely.", "The conductivity is a mean over directions, for the perfect lattice as it is at 0 K, whether or not that survives to this temperature.", "The force constants were fitted to the forces in 70 randomly displaced supercells, with Born charges found by perturbation theory with r²SCAN.", "The strongest bonds set the cubic forces' share, which says little of a loosely held atom.", "The carriers' medians are weighted by the heat that each mode carries, and that of the free path needn't be the product of the other two. These medians follow whichever modes still carry the heat, so more scattering can raise them.", "The carriers' speed along a direction is only its part that way, and the figures that name no direction are of the mean.", "Branches are counted from the lowest at each wavevector.", "The phonons' mesh has 330 wavevectors, and a listed mode's share of the heat is that of all its equivalent wavevectors together. The modes nearest Γ also stand for the longer waves that the mesh misses, so their shares, and those of the lowest frequencies, depend on the mesh.", "Tunnelling between branches is in the conductivity, and is left out of the shares of the heat and of the medians.", "Hydrogen's zero-point motion is large, and its effect on the force constants is left out. In our test, r²SCAN gave LiH 1.5 times its measured conductivity, and NaH 3 times a pressed pellet's.", "An element's sites are numbered in the order in which the structure lists them.", "Wavevectors q are in the reciprocal axes of the conventional cell.", "The remaining notes are on the crystal's structure and ground state.", "In a wide-gap oxide of Ti, V, Nb, Ta, Mo or W, the gap in r²SCAN is typically 0 to 15% below the measured edge of absorption, by our tests."], "structure": {"cell": {"a": 14.744, "b": 3.732, "c": 9.311, "beta": 97.46}, "sites": [["Ti", "4i", 0.1147, 0, 0.0914], ["Ti", "4i", 0.1656, 0, 0.4473], ["Ti", "4i", 0.2284, 0, 0.7712], ["O", "2a", 0, 0, 0], ["O", "4i", 0.0636, 0, 0.3009], ["O", "4i", 0.1249, 0, 0.6178], ["O", "4i", 0.1703, 0, 0.9233], ["O", "4i", 0.237, 0, 0.2505], ["O", "4i", 0.2971, 0, 0.5654], ["O", "4i", 0.357, 0, 0.8747], ["H", "4i", 0.0009, 0, 0.6859]], "relaxed_in": "r²SCAN", "starting_structure": "a calculated one from the Materials Project"}, "values": {"conductivity_W_per_m_K": 6.3, "conductivity_by_axis_W_per_m_K": {"a": 3.2, "b": 8.7, "c": 7.0}, "principal_conductivities_W_per_m_K": [3.1, 7.3, 8.7], "isotopically_pure_conductivity_W_per_m_K": 6.4, "conductivity_in_100_nm_grains_W_per_m_K": 4.4, "conductivity_by_axis_within_one_100_nm_grain_W_per_m_K": {"a": 2.2, "b": 6.5, "c": 4.3}, "frequency_below_which_heat_is_carried_in_100_nm_grains_cm-1": {"50%": 86, "90%": 319}, "percent_of_heat_by_the_lowest_three_branches_in_100_nm_grains": 64, "lattice_thermal_diffusivity_mm2_per_s": 2.7, "isochoric_heat_capacity_MJ_per_m3_K": 2.38, "heat_carriers": {"median_free_path_nm": 39, "median_speed_km_per_s": 3.6, "median_lifetime_ps": 7.9, "percent_of_heat_capacity_that_carries_half_the_heat": 0.77}, "heat_carriers_along_the_best_direction": {"median_speed_km_per_s": 2.8, "median_lifetime_ps": 6.5, "percent_of_heat_capacity_that_carries_half_the_heat": 0.84}, "heat_carriers_along_the_worst_direction": {"median_speed_km_per_s": 2.0, "median_lifetime_ps": 12, "percent_of_heat_capacity_that_carries_half_the_heat": 0.29}, "frequency_below_which_heat_is_carried_cm-1": {"50%": 69, "90%": 266}, "percent_of_heat_by_frequency_cm-1": {"0 to 50": 33, "50 to 100": 38, "100 to 150": 12, "150 to 200": 4, "200 to 250": 2, "250 to 300": 3, "300 to 350": 3, "over 350": 5}, "percent_of_heat_by_branch": {"1": 29, "2": 29, "3": 17, "4": 3, "5": 3, "6": 2, "7 to 63": 16}, "modes_that_carry_the_most_heat": [{"branch": 2, "at": "q = (0, 0, 1/5)", "equivalent_wavevectors": 2, "frequency_cm-1": 31, "speed_km_per_s": 4.2, "lifetime_ps": 89, "percent_of_heat": 4.6}, {"branch": 2, "at": "q = (0, 1/11, 0)", "equivalent_wavevectors": 2, "frequency_cm-1": 35, "speed_km_per_s": 4.3, "lifetime_ps": 66, "percent_of_heat": 4.2}, {"branch": 1, "at": "q = (1/3, 0, −1/5)", "equivalent_wavevectors": 2, "frequency_cm-1": 30, "speed_km_per_s": 3.6, "lifetime_ps": 89, "percent_of_heat": 3.4}, {"branch": 1, "at": "q = (1/3, 0, 0)", "equivalent_wavevectors": 2, "frequency_cm-1": 16, "speed_km_per_s": 2.2, "lifetime_ps": 160, "percent_of_heat": 2.5}, {"branch": 3, "at": "q = (0, 0, 1/5)", "equivalent_wavevectors": 2, "frequency_cm-1": 61, "speed_km_per_s": 8.3, "lifetime_ps": 10, "percent_of_heat": 2.1}, {"branch": 3, "at": "q = (0, 1/11, 1/5)", "equivalent_wavevectors": 4, "frequency_cm-1": 86, "speed_km_per_s": 7.4, "lifetime_ps": 7.0, "percent_of_heat": 2.1}, {"branch": 2, "at": "q = (1/3, 1/11, 0)", "equivalent_wavevectors": 4, "frequency_cm-1": 47, "speed_km_per_s": 4.4, "lifetime_ps": 18, "percent_of_heat": 1.9}, {"branch": 3, "at": "q = (1/3, 1/11, 0)", "equivalent_wavevectors": 4, "frequency_cm-1": 70, "speed_km_per_s": 6.9, "lifetime_ps": 7.0, "percent_of_heat": 1.8}], "heat_capacity_weighted_anharmonic_linewidth_percent_of_frequency": 2.9, "cubic_forces_at_classical_thermal_displacements_percent_of_harmonic": 16, "four_phonon_percent_of_heat_carrying_phonons_scattering": 7, "tunnelling_percent_of_conductivity": 10}, "ground_state": {"method": "r²SCAN", "program": "dft", "energy_above_hull_meV_per_atom": 36, "magnetic_order": "none"}, "notes_on_the_results": {"notes": ["The isotopes' scattering is by Tamura's formula, with each atom's density of modes from our own sum over 15,873 wavevectors, in place of phono3py's widths.", "The four-phonon rates are our own sum of the golden rule. Beside the quartic constants, their amplitude has the cubic ones in second order, which cancel much of the quartic term where stiff bonds swing.", "Resonances, which the three-phonon rates already count, are subtracted from the four-phonon ones, and a rate that then falls below zero is set to zero.", "The direction of the lowest principal value lies 9° from a.", "The conductivity along a may not be converged, since the mesh of phonons has no more wavevectors along a than the coarser one that checks it.", "The conductivity would be 8% higher without four-phonon scattering, and unchanged in the relaxation-time approximation.", "Our own correction for the longest sound waves, which phono3py's mesh samples poorly, gives 15% of the conductivity.", "The grains' walls are taken to scatter every phonon. The conductivity in grains includes 0.61 W/(m K) of tunnelling, which was calculated again with the walls' scattering added to the modes' widths. The values by axis within one grain include tunnelling.", "Tunnelling isn't calculated again for the mean values without four-phonon scattering and with one isotope of each element, but is held at 0.61 W/(m K).", "By the fitted force constants, the lowest optical mode at Γ is 119 cm⁻¹, moving the atoms mostly along a, with 53% of its kinetic energy on Ti (35% on Ti2 and 14% on Ti1) and 46% on O (16% on O4); and the lowest mode of the waves that double the cell, at the zone-boundary point q = (1, 0, 0), is 35 cm⁻¹, moving the atoms mostly along b, with 59% of its kinetic energy on Ti (24% on Ti2 and 21% on Ti3) and 41% on O. Under 40 cm⁻¹ the fit can be off by tens of cm⁻¹, and can hide a weak instability. A mode can be low because its atoms are heavy, so these shares needn't show which atom is held most loosely.", "A separate calculation of its harmonic spectrum, by frozen waves, found no imaginary mode at its own wavevectors."]}, "run_times": {"this_property": ["Drawing of randomly displaced supercells: 2 s on 4 vCPUs (Intel Xeon).", "r²SCAN single point, 74 runs: from 6 s (84 atoms, 4 k-points) to 41 s (105 atoms, 2×2×2 k-mesh) on 16 vCPUs, summing to 21 min.", "r²SCAN DFPT permittivity and Born charges with their ground state (21 atoms, 40 k-points, further k-points of its own for the field's response): 30 s on 16 vCPUs (Intel Xeon).", "phono3py and our own script, phonon Boltzmann transport with three-phonon scattering and randomly sampled four-phonon processes, after a fit of force constants to given forces (21 atoms, 330 three-phonon q-points): 34 min on 16 vCPUs (AMD EPYC).", "Together these used 15 vCPU-hours."]}}